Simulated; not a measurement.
{"formula": "La6Ge3TeSe2", "space_group": "C2/m", "property": "optical response and colour of a metal", "method": {"name": "r²SCAN+rVV10", "program": "dft", "known_error": "In our tests on 21 metals, its reflectance near 633 nm missed the measured one by 4 percentage points in the median, but by 19 to 28 in copper, TiN and AuAl₂, and in an earlier test by 38 in VN."}, "notes": ["The spectrum is that of independent particles, without local fields or spin–orbit coupling. The free electrons' damping isn't calculated, but taken as 0.1 eV. The transitions between bands are smeared by 0.1 eV, and their lifetimes, which would smooth peaks and dips, are left out.", "A reflectance is a flat surface's at normal incidence, and the colour is that of its mirror reflection in daylight. They and ε are means over polarisations. The film is free-standing and has that mean ε, and the sunlight is AM1.5G. The sphere is far smaller than the wavelength, and a value for a range is a mean over photon energy. The dip is the lowest clear local minimum from 390 to 750 nm, and its place is only rough.", "r²SCAN+rVV10 misplaces the f levels of La, so the transitions from or to them are unreliable."], "caution": "Some of these results are doubtful; see the notes after them.", "structure": {"cell": {"a": 19.325, "b": 4.419, "c": 8.881, "beta": 103.57}, "sites": [["La", "4i", 0.1645, 0, 0.0895], ["La", "4i", 0.173, 0, 0.5793], ["La", "4i", 0.4983, 0, 0.7661], ["Ge", "2a", 0, 0, 0], ["Ge", "4i", 0.3343, 0, 0.6682], ["Te", "2c", 0, 0, 0.5], ["Se", "4i", 0.3324, 0, 0.1654]], "relaxed_in": "r²SCAN+rVV10", "starting_structure": "a calculated one from the Alexandria database"}, "values": {"unscreened_plasma_energy_of_free_electrons_eV": null, "polarisation_of_plasmon_and_onset": "none, as they are those of the mean ε", "lowest_plasmon_eV": null, "interband_onset_eV": null, "reflectance_percent": {"450 nm": 35, "550 nm": 30, "633 nm": 31, "650 nm": 32}, "permittivity_at_633_nm": {"ε1": 5.3, "ε2": 7.5}, "dip_in_reflectance": {"wavelength_nm": 590, "reflectance_percent": 30}, "interband_ε2": {"0.5 eV": 18, "0.75 eV": 14, "1 eV": 13, "1.25 eV": 12, "1.5 eV": 11, "2 eV": 7.3, "3 eV": 8.8, "5 eV": 8.6}, "colour_CIELAB": {"L*": 62, "a*": 1, "b*": -5, "C*": 5}, "sunlight_absorbed_by_an_opaque_piece_percent": 64, "daylight_through_a_10_nm_film_percent": 48, "width_of_hyperbolic_range_eV": 0.0, "absorption_of_a_small_sphere_in_water_um2_per_um3": {"400 to 700 nm": 13, "700 to 1350 nm": 6.9}, "mean_interband_ε2_from_800_to_2500_nm": 13}, "ground_state": {"method": "r²SCAN+rVV10", "program": "dft", "energy_above_hull_meV_per_atom": 18, "magnetic_order": "none"}, "notes_on_the_results": {"notes": ["In this method it is a semimetal, whose few free carriers depend on how the Fermi level is smeared. Their plasma energy comes out about 1.0 eV (1.1 at 46° from a, 1.1 along b and 0.9 at 32° from c), which is too rough to count as a value, and the plasmon gets none either.", "Up to 8 eV, the mean ε₂ of the transitions between bands has a local peak of 9.1 at 2.7 eV. It is already over 1 at 0.3 eV, the lowest energy that is looked at, so no onset is given.", "At 633 nm, depending on the polarisation, the reflectance runs from 28 to 35%, a contrast of 6 points by the unrounded values.", "The absorption of a small sphere of it in water has no strong, clear peak between 0.5 and 5 eV, but rises to 42 μm² per μm³ by 5 eV. The sphere's plasmon needs ε₁ near −3.5 and a small ε₂.", "From 6.16 eV to 6.77 eV, ε₁ is negative for one polarisation and positive for another, and that is the widest of several such stretches. But to count as hyperbolic it has to be larger in size than ε₂ in both, and no such range is 0.05 eV wide. Within that stretch it comes nearest at 6.38 eV, where ε is −1.8 + 7.9i along b and 1.4 + 6.4i at 37° from c.", "The remaining notes are on the crystal's structure and ground state.", "The ground state's bands, in r²SCAN+rVV10, touch or overlap only slightly, and that functional can close a real gap."]}, "run_times": {"this_property": ["r²SCAN+rVV10 single point with independent-particle optics (12 atoms, 200 k-points, 100-point k-mesh for the optics, 250 bands, k·p interpolation between the k-points): 92 s on 16 vCPUs (AMD EPYC)."]}}